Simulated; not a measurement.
{"formula": "TaCo2B2", "space_group": "P2_1/m", "property": "orbital make-up of the electronic states", "method": {"name": "r²SCAN, with Löwdin's projections of the states", "program": "our DFT code", "known_error": "In our tests on 61 crystals, our DFT code and VASP agreed within 0.05 eV on a centre and 1 point on a share nine times in ten, but another choice of orbitals often changes a share by 10 to 60% of itself, and typically moves a centre by 0.1 eV, or by 0.3 for an early metal's d and 0.7 for a metal's p."}, "notes": ["Our DFT code projects the states on free atoms' orbitals, made orthogonal by Löwdin's method, and our own script averages over energy, so counts and shares are approximate.", "A shell's centre is the mean energy of the middle 80% of its filled states, over all its element's atoms, and its marks are the means around their 10% and 90% points. Its count includes its share of the bonds, so a formally empty shell has one too.", "Energies are from the Fermi level, and states are counted down to −12 eV, or −17 for Ta 5d and B 2p. A shell may have gaps between its marks, so its centre is a mean and needn't be a level. Weight in a distant band can pull a mark far out, and the centre too.", "Densities of states are of both spins, and are converged to about 5%, except beside narrow peaks and in dips. Those at the Fermi level are averaged over about 0.1 eV, so beside a steep edge they take in its tail.", "The rest of the states lies in shells that aren't named, such as most elements' outer s, or in no orbital, as between the atoms. Most metals' empty p shells aren't projected on, so their neighbours' counts and shares take in part of that weight.", "These states are calculated without spin–orbit coupling, which would split Ta 5d.", "The remaining notes are on the crystal's structure and ground state.", "r²SCAN puts the magnetic metals Cr, Fe and Co too low in energy beside many of their compounds, so one that has been made can seem unstable, most of all where that element is among its competing phases."], "caution": "The crystal's structure or ground state is in some doubt; see the notes after the results.", "structure": {"cell": {"a": 3.626, "b": 3.245, "c": 8.177, "beta": 95.23}, "sites": [["Ta", "2e", 0.2055, 0.25, 0.2541], ["Co", "2e", 0.34, 0.25, 0.904], ["Co", "2e", 0.7499, 0.25, 0.4967], ["B", "2e", 0.2803, 0.25, 0.6521], ["B", "2e", 0.8575, 0.25, 0.9844]], "relaxed_in": "r²SCAN", "starting_structure": "a calculated one from the Alexandria database"}, "values": {"filled_shells": {"Ta 5d": {"electrons_per_atom": 3.9, "centre_eV": -3.32, "lower_mark_eV": -7.7, "upper_mark_eV": -0.5}, "Co 3d": {"electrons_per_atom": 7.8, "centre_eV": -2.35, "lower_mark_eV": -5.0, "upper_mark_eV": -0.7}, "B 2p": {"electrons_per_atom": 2.7, "centre_eV": -4.56, "lower_mark_eV": -8.2, "upper_mark_eV": -1.6}}, "states_at_the_fermi_level_per_eV_per_atom": 0.45, "mean_states_per_eV_per_atom_in_ranges_from_the_fermi_level": {"−1.5 to 0 eV": 0.88, "−0.3 to 0 eV": 0.59, "0 to 0.3 eV": 0.42, "0 to 1.5 eV": 0.43}, "shares_at_the_fermi_level_percent": {"Co 3d": 54, "Ta 5d": 24, "B 2p": 15, "the rest": 7}, "states_at_the_fermi_level_per_eV_per_atom_of_its_element": {"Ta 5d": 0.54, "Co 3d": 0.61, "B 2p": 0.18}}, "ground_state": {"method": "r²SCAN", "program": "our DFT code", "energy_above_hull_meV_per_atom": 70, "magnetic_order": "none"}, "notes_on_the_results": {"notes": ["Within 1.5 eV of the Fermi level the density of states, per eV and atom and averaged over about 0.1 eV, is highest (1.31) at −1.05 eV. Within 1.5 eV of the Fermi level it is lowest (0.16) at +0.55 eV.", "The remaining notes are on the crystal's structure and ground state.", "Another structure of this formula, one from OQMD in space group I4/mmm, lies 66 meV per atom below the crystal."]}, "run_times": {"this_property": ["Our DFT code, r²SCAN single point with density of states (10 atoms, 550 k-points, 2,880-point k-mesh for the density of states): 31 s on 16 vCPUs (Intel Xeon)."]}}